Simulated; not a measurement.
{"property": "capture of carriers at a defect's level", "host": "β-Ga₂O₃", "formula": "Ga2O3", "space_group": "C2/m", "defect": "S on a site of O next to a vacancy of O", "symbol": "S_O–v_O", "level": "(+3/+2)", "lies_on": "site 1 of O's 3 kinds (3 Ga at a mean 1.91 Å in the crystal) and site 2 of O's 3 kinds (4 Ga at a mean 2.01 Å in the crystal)", "series": ["Capture at the levels of S_O–v_O in β-Ga₂O₃", "Capture at the (+3/+2) level of S_O in β-Ga₂O₃, alone and with a neighbouring defect", "Capture at the (+3/+2) level of v_O in β-Ga₂O₃, alone and with a neighbouring defect"], "method": "Every value is calculated by DFT, and not measured, in our plane-wave PAW DFT code. Each is under its method's name: the screened hybrid HSE06; DD-r²SCAN, which is r²SCAN with a share of 1/ε∞ = 0.265 of unscreened exact exchange; the middle-range hybrid HISS; or plain r²SCAN, whose gap is too narrow. The cell has 170 sites, on r²SCAN's lattice, with one mean-value k-point and smooth cutoffs centred on 510 eV (HSE06 and HISS) and 540 eV (DD-r²SCAN and r²SCAN). Each charge's start came from a search of many sites, shapes and spins in r²SCAN and HSE06, on an earlier build. HSE06 relaxed those starts. To find two states that a downhill path joins, one charge's structure is then given the other charge and relaxed. Each method relaxed both states at those spins, and followed each along the line through the minima, with closed shells kept unpolarised. Lower electronic states were searched for at both minima's structures, and not at the other points. The points take a looser SCF tolerance than the default, which moved a test's energy by under 0.2 meV. Where the carrier leaves its orbital on the defect, the difference of the two curves is extended as a straight line. Levels have Kumagai and Oba's correction (Phys. Rev. B 89, 195205), and count from that method's own band edges. The ions beyond the cell are added, as a second vibration that a point charge displaces, to the relaxation energies, Huang–Rhys factors, light, barriers and cross-sections. Cross-sections follow Alkauskas, Yan and Van de Walle (Phys. Rev. B 90, 075202), on each method's anharmonic curves. All take HSE06's electron–phonon coupling with the bands within 26 meV of the edge, uncorrected for the cell's charge, and a point charge's Sommerfeld factor at HSE06's harmonic mean mass. That analysis is by our own code. There is no spin–orbit coupling, dispersion term, vibrational entropy or narrowing of the gap by vibrations.", "lab_check": {"result": "This kind missed most of the marks that were set before it was compared with measurements. Only its levels passed. The figures are HSE06's, mostly for Si, Ge and GaN, and no gate oxide or silicon nitride was checked.", "levels": "Passed in HSE06 and DD-r²SCAN, and missed in the other two. 55 of 57 were found, and missed by 0.13 eV on average (10% of the gap), and by up to 0.67. DD-r²SCAN's missed by 0.13, HISS's by 0.18 and r²SCAN's by 0.28. Differences within a host missed by 0.14 eV, which is 90% of their mean size, though those over 0.2 eV had the right sign in 93% of pairs. The only three in oxides (Ga₂O₃ and ZnO) were all about 0.4 eV too shallow (34 to 71% of their depth). HSE06's gaps of GaN and AlN are 8% too narrow, and the other hybrids' 5 to 16% too wide. Oxides' gaps may be further off.", "relaxation_energies": "Missed. 20 were too large by 0.17 eV on average (53% of the measured mean), as an offset and not a factor, and the other hybrids' were larger still. In GaN about 0.07 eV of that comes from how the measured ones are defined. Changes within a host were good to 28%, and those over 0.1 eV had the right sign in 96% of pairs. Ten phonon energies were 37% too low, largely as they leave out the ions beyond the cell.", "light": "Missed. All 16 energies were too low, by 0.45 eV on average (17%; DD-r²SCAN's missed by 12% and HISS's by 11%) and by up to 1.3 in ZnO, though changes over 0.2 eV within a host all had the right sign. Ten widths in GaN were within 11% on average, but their order was unreliable.", "cross_sections": "Missed badly. 30 of 44 got a value. The 16 that release under three times their relaxation energy were off by a median factor of 10, and by up to 10⁵. The other 14 were off by a median factor of about 6,000, and by up to 10¹⁰ or more, nearly all too low, as were all 7 at attractive centres.", "barriers": "Missed. The cross-sections' own had a value for only 11, which missed by 0.02 eV on average, or as much as their size. Of the 16 classical barriers on the curves, 8 were under 0.1 eV, and the rest were 0.12 to 2.3 eV. So a high barrier or a small cross-section here doesn't show that the real capture is slow."}, "known_error": "A random sample, of 69 levels of 25 defects, was repeated in HSE06 in a cell about twice as large, at one k-point. In gaps over 2 eV the levels moved by 0.3% of the gap on average, the relaxation energies by 1.5% of their mean and the barriers by 5% of theirs. In narrower gaps those were 1.3%, 7% and 27%, the last mostly in a few cases. Cross-sections typically moved under twofold, but at worst by over 10⁵ (in Ge). By the later, fuller set of those repeats, about one in nine distances between the minima, and one in seven Huang–Rhys factors, moved by 10% or more. Searching 26 crossings in all coordinates changed their barriers by about 20% of their mean, and lowered 5 by over 0.1 eV. In a small cell, VASP's HSE06 repeated 172 sums of the two relaxation energies to 0.3% of their mean in the wider gaps, and to 0.5% in the narrower. In one more it ended in another electronic state, and was 55% higher. A barrier that rests on an extended curve is rough. Searching 61 defects again, with three times the random moves, found a lower state at 7 of their 183 stable charges (4%).", "definitions": "Q is the mass-weighted distance along the straight line from the higher charge's minimum (x = 0) to the lower's (x = 1). A charge's relaxation energy is its energy at the other's structure above its own minimum. Its phonon energy is from the cell's curvature along Q about that minimum, and its Huang–Rhys factor counts the phonons in its relaxation. A barrier on the curves is the least classical energy at which the two states meet, with the carrier at its band's edge. Tunnelling or a crossing off the line can make a real activation energy far lower, and a repulsive centre's field adds to it. Marcus's is (released − λ)²/4λ, for the mean relaxation energy λ, where the two are within twofold. A capture is inverted if it releases more than the final charge's relaxation energy. Light's energies are vertical ones, between the level and that band's edge. They're given where they lie in the gap and both charges keep the carrier on the defect, and don't show that it glows. A width is at half height, for a Gaussian. It takes one vibration along the line for all those in the cell, and so is narrower than they would give wherever soft and stiff ones both take part. A cross-section is for direct capture by many phonons alone, into one final structure, and is the coefficient over √(3kT/m), with the density-of-states mass. It leaves out capture through excited or hydrogen-like states, other vibrations, Auger capture and light, so a real one can be far larger. The carrier is taken to be in its band, though many oxides trap holes by themselves. A host's atom between the sites, with an empty site beside it, has sometimes just swung aside by about 1 Å, with its bonds whole. A small v is a vacancy.", "notes_with_values_in_HSE06_unless_they_name_another_method": ["In this host HSE06 traps a hole with no defect, about 0.24 eV from its band's edge. So a defect binds one only by as much as its level is deeper than that.", "Some of these results are doubtful; see the notes after them."], "band_gap_eV": {"HSE06": 4.21, "DD-r²SCAN": 5.54, "HISS": 5.39, "r²SCAN": 3.02}, "level_above_valence_band_eV": {"HSE06": 0.44, "DD-r²SCAN": 1.05, "HISS": 0.9, "r²SCAN": -0.27}, "distance_between_the_minima_u½Å": {"HSE06": 2.73, "DD-r²SCAN": 2.83, "HISS": 2.86, "r²SCAN": 2.43}, "longest_move_of_an_atom_Å": {"HSE06": 0.3, "DD-r²SCAN": 0.32, "HISS": 0.32, "r²SCAN": 0.25}, "part_of_each_relaxation_energy_from_ions_beyond_the_cell_eV": 0.3, "states": [{"charge": 3, "net_spin_μB": 1, "structure_in_HSE06": "One Ga lies between the sites, with 4 O at 1.80 to 2.02 Å. One S lies 0.81 Å from a 3-fold site of O, with 4 Ga at 2.28 to 2.86 Å and 5 O at 2.40 to 2.92 Å. A 4-fold site of Ga is empty, 1.04 Å from the Ga and 2.51 Å from the S. A 4-fold site of O is empty, 2.88 Å from the Ga and 2.37 Å from the S. The two empty sites are 1.87 Å apart. Those two atoms are 3.25 Å apart.", "relaxation_is_a_rough_one_from_an_extended_curve_in": "r²SCAN", "relaxation_energy_eV": {"HSE06": 0.99, "DD-r²SCAN": 1.09, "HISS": 1.15, "r²SCAN": 0.84}, "phonon_energy_meV": {"HSE06": 31, "DD-r²SCAN": 31, "HISS": 31, "r²SCAN": 28}, "Huang_Rhys_factor": {"HSE06": 26.0, "DD-r²SCAN": 29.0, "HISS": 31.0, "r²SCAN": 23.0}}, {"charge": 2, "net_spin_μB": 0, "structure_in_HSE06": "One S lies 0.54 Å from a 3-fold site of O, with 4 Ga at 2.23 to 2.86 Å and 4 O at 2.81 to 2.86 Å. A 4-fold site of O is empty, 2.50 Å from the S. Of the host's other atoms, these have drawn together: Ga–O from 3.30 to 2.04 Å and Ga–Ga from 3.62 to 2.79 Å.", "relaxation_energy_eV": {"HSE06": 1.42, "DD-r²SCAN": 1.5, "HISS": 1.53, "r²SCAN": 1.18}, "phonon_energy_meV": {"HSE06": 38, "DD-r²SCAN": 38, "HISS": 38, "r²SCAN": 37}, "Huang_Rhys_factor": {"HSE06": 34.0, "DD-r²SCAN": 35.0, "HISS": 36.0, "r²SCAN": 28.0}}], "electron_capture": {"reaction": "S_O–v_O(+3) + e⁻ → S_O–v_O(+2)", "centre": "attractive", "energy_released_eV": {"HSE06": 3.77, "DD-r²SCAN": 4.5, "HISS": 4.49, "r²SCAN": 3.3}, "barrier_rests_on_an_extended_curve_in": "HSE06, DD-r²SCAN, HISS and r²SCAN", "Marcus's_barrier_eV": {"HSE06": 1.37, "DD-r²SCAN": 1.98, "HISS": 1.85, "r²SCAN": 1.28}, "emitted_light_eV": {"HSE06": 2.35, "DD-r²SCAN": 3.0, "HISS": 2.96, "r²SCAN": 2.11}, "its_width_at_0_K_eV": {"HSE06": 0.61, "DD-r²SCAN": 0.62, "HISS": 0.62, "r²SCAN": 0.58}, "doubts_on_the_cross_section": "An attractive centre often captures much faster through its hydrogen-like states.", "direct_multiphonon_cross_section_at_300_K_cm²": {"HSE06": 3.3e-23, "DD-r²SCAN": "under 1e-24", "HISS": "under 1e-24", "r²SCAN": 4e-22}, "in_HSE06": {"coupling_eV_per_u½Å": 0.011, "coupling_taken_at": "S_O–v_O(+2)", "Sommerfeld_factor_at_300_K": 23.0, "coefficient_at_300_K_cm³_per_s": 7.3e-16, "cross_section_cm²": {"150 K": "under 1e-24", "450 K": 1e-21}, "its_activation_energy_near_300_K_eV": 0.2}}, "hole_capture": {"reaction": "S_O–v_O(+2) + h⁺ → S_O–v_O(+3)", "centre": "repulsive", "energy_released_eV": {"HSE06": 0.44, "DD-r²SCAN": 1.05, "HISS": 0.9, "r²SCAN": -0.27}, "barrier_on_the_curves_eV": {"DD-r²SCAN": 0.0, "HISS": 0.02}, "Marcus's_barrier_eV": {"HSE06": 0.12, "DD-r²SCAN": 0.01, "HISS": 0.04, "r²SCAN": 0.41}, "absorbed_light_that_frees_the_carrier_eV": {"HSE06": 1.86, "DD-r²SCAN": 2.54, "HISS": 2.43, "r²SCAN": 0.91}, "doubts_on_the_cross_section": "A point charge overstates the repulsion of so heavy or weakly screened a carrier.", "direct_multiphonon_cross_section_at_300_K_cm²": {"HSE06": "under 1e-24", "DD-r²SCAN": 4.5e-24, "HISS": 2.3e-24, "r²SCAN": "under 1e-24"}, "in_HSE06": {"coupling_eV_per_u½Å": 0.0063, "coupling_taken_at": "S_O–v_O(+3)", "Sommerfeld_factor_at_300_K": 2.8e-09}}, "agreement_between_methods": {"the_level_lies": {"in the gap's lower half": "HSE06, DD-r²SCAN and HISS", "outside the gap": "r²SCAN"}, "the_lower_barrier_on_the_curves_is": {"the hole's": "HSE06, DD-r²SCAN, HISS and r²SCAN"}, "the_electron's_capture_is": {"inverted": "HSE06, DD-r²SCAN, HISS and r²SCAN"}, "the_hole's_capture_is": {"not inverted": "HSE06, DD-r²SCAN, HISS and r²SCAN"}, "range_of_λ_among_the_hybrids_as_percent_of_its_mean": 11}, "atoms_in_HSE06": {"orbital_that_takes_the_carrier": "By Löwdin's projections at x = 0.5 and one k-point, which can make like atoms differ, it has 48% on S1 (mostly p) and 21% on O3 (mostly p), and 3% on the half of the atoms that is furthest from the defect.", "bonds_and_near_distances_that_change_most_Å_from_+3_to_+2": ["S1–O3 2.40 → 2.84", "Ga6–S1 2.708 → 2.326", "Ga7–O3 2.037 → 1.917", "Ga6–O6 2.068 → 2.157", "Ga5–S1 2.322 → 2.241", "Ga8–O8 2.078 → 2.012", "O9–Ga6 1.914 → 1.976", "Ga1–Ga2 4.506 → 4.467", "Ga1–Ga3 4.509 → 4.475", "Ga2–Ga3 3.292 → 3.318"], "shortest_distances_between_a_vacancy's_neighbours_Å": ["Ga–Ga 3.29 → 3.32 (3.11 in the perfect crystal)", "Ga–Ga 3.38 → 3.38 (3.04 in the perfect crystal)", "Ga–Ga 3.50 → 3.47 (3.11 in the perfect crystal)", "Ga–Ga 4.51 → 4.47 (3.28 in the perfect crystal)", "Ga–Ga 4.51 → 4.48 (3.45 in the perfect crystal)", "Ga–Ga 4.51 → 4.52 (3.45 in the perfect crystal)"], "columns": "atom | place at x = 0, in Å from the defect's middle | move to x = 1, in Å | moments at x = 0 and 1, in μB | Bader charges likewise", "nearest_atoms": ["S1 | -1.50 0.88 -0.64 | -0.21 0.20 0.07 | 0.50 0.00 | -0.61 -0.96", "Ga1 | 1.54 -0.28 -0.58 | -0.04 -0.01 0.01 | 0.00 0.00 | 1.96 1.96", "O1 | 1.62 -1.83 0.34 | 0.00 -0.01 0.01 | 0.00 0.00 | -1.33 -1.33", "O2 | 1.64 1.26 0.34 | -0.01 -0.01 0.01 | 0.00 0.00 | -1.33 -1.33", "O4 | 3.55 -0.29 -0.61 | -0.02 -0.01 -0.01 | 0.00 0.00 | -1.34 -1.34", "Ga2 | -2.80 -0.50 0.61 | -0.01 0.06 0.01 | 0.02 0.00 | 1.89 1.87", "Ga3 | -0.88 -1.98 2.83 | 0.00 0.00 0.00 | 0.00 0.00 | 2.02 2.01", "Ga4 | -0.89 1.39 2.84 | -0.03 0.00 0.02 | 0.00 0.00 | 2.01 2.01", "Ga5 | -2.72 1.16 -2.59 | 0.00 0.02 0.03 | 0.01 0.00 | 1.87 1.85", "O5 | -1.13 -0.29 3.73 | 0.02 -0.01 0.02 | 0.00 0.00 | -1.32 -1.33", "O6 | -2.69 1.20 1.95 | 0.00 -0.02 0.11 | 0.04 0.00 | -1.32 -1.34", "Ga6 | -2.62 2.90 0.78 | 0.02 -0.06 -0.10 | 0.04 0.00 | 1.99 1.95", "O7 | 0.25 2.73 -1.85 | 0.01 -0.01 0.01 | 0.00 0.00 | -1.33 -1.33", "O8 | -0.70 2.79 1.34 | 0.03 0.02 0.05 | 0.02 0.00 | -1.33 -1.34", "Ga7 | 0.51 -1.86 -3.08 | 0.04 0.01 0.01 | 0.01 0.00 | 2.05 2.05", "O9 | -2.76 4.32 2.05 | 0.01 -0.04 -0.04 | 0.00 0.00 | -1.35 -1.35", "Ga8 | -0.84 4.35 2.71 | 0.00 -0.02 -0.02 | 0.00 0.00 | 2.06 2.06"]}, "curves_in_HSE06": {"columns": "x | Q in u½Å | the cell's energy in eV above its own minimum, of S_O–v_O(+3) | of S_O–v_O(+2). Brackets mark a point that the curve leaves out, as one charge's electrons are changing their state there or before it, and a dash one that wasn't obtained.", "points": ["-1.60 | -4.35 | 2.509 | –", "-1.19 | -3.24 | 1.406 | (4.854)", "-0.81 | -2.21 | 0.623 | 3.543", "-0.42 | -1.15 | 0.160 | 2.240", "0.00 | 0.00 | 0.000 | 1.124", "0.25 | 0.68 | 0.050 | 0.642", "0.75 | 2.05 | 0.413 | 0.076", "1.00 | 2.73 | 0.692 | 0.000", "1.34 | 3.67 | (1.115) | 0.160", "1.66 | 4.52 | – | 0.634", "1.94 | 5.30 | – | 1.442", "2.22 | 6.05 | – | 2.653"]}, "host_crystal": {"primitive_cell_Å": ["0.0000 3.0398 0.0000", "-1.3888 0.0000 5.6410", "6.1283 -1.5199 0.0022"], "supercell_matrix": [[-2, -2, -1], [-4, 1, 0], [1, -1, -2]], "nearest_image_Å": 12.6, "means_over_directions_in_r²SCAN": {"optical_permittivity": 3.78, "static_permittivity": 11.0, "mean_longitudinal_optical_phonon_meV": 80}, "masses_of_one_band_and_valley_in_HSE06": {"electron": {"density_of_states": 0.27, "harmonic_mean": 0.27}, "hole": {"density_of_states": 3.7, "harmonic_mean": 3.6}}}, "notes_on_the_results": {"notes_with_values_in_HSE06_unless_they_name_another_method": ["S_O–v_O(+3) is never the lowest charge (a negative U), by at least 0.70 eV: +4 and +2 are equal at 1.13 eV from the valence band's edge, though their lowest states and its own aren't all on one kind of site.", "The search for starts, in HSE06 or r²SCAN, met a state a little under its own lowest S_O–v_O(+3), at this charge or another, in which the host had rearranged further or another defect had formed. That state wasn't taken as a start.", "In the search for starts this pair at +3 lay above its separated parts at every Fermi level, so there it isn't bound, and would last only while they can't move.", "When the search's S_O–v_O(+3), which is 0.29 eV above the lowest, was given an electron, it relaxed to a state 0.33 eV above the lowest S_O–v_O(+2), which lies on site 1 of O's 3 kinds (3 Ga at a mean 1.91 Å in the crystal) and site 2 of O's 3 kinds (4 Ga at a mean 2.01 Å in the crystal).", "In r²SCAN the level lies outside the gap, so one of the two charges would give up its carrier to a band."]}, "run_times": ["HSE06 relaxation and search for lower electronic states in our DFT code, 4 runs (169 atoms): 22 to 30 s each on one H100.", "HSE06 in our DFT code: both charges' relaxations, the points of both curves, and the searches for lower electronic states (169 atoms): 188 s on one H100.", "HSE06 relaxation of the perfect supercell, and band edges in the primitive cell, in our DFT code (170 atoms): 19 s on one H200.", "HSE06 electron–phonon couplings with the band edges in our DFT code (169 atoms): 165 s on one H100.", "DD-r²SCAN in our DFT code: both charges' relaxations, the points of both curves, and the searches for lower electronic states (169 atoms): 250 s on one H100.", "DD-r²SCAN relaxation of the perfect supercell, and band edges in the primitive cell, in our DFT code (170 atoms): 17 s on one H200.", "HISS in our DFT code: both charges' relaxations, the points of both curves, and the searches for lower electronic states (169 atoms): 264 s on one H100.", "HISS relaxation of the perfect supercell, and band edges in the primitive cell, in our DFT code (170 atoms): 51 s on one H200.", "r²SCAN in our DFT code: both charges' relaxations, the points of both curves, and the searches for lower electronic states (169 atoms): 1,138 s on 32 vCPUs (Intel Xeon Platinum 8488C).", "r²SCAN relaxation of the perfect supercell, and band edges in the primitive cell, in our DFT code (170 atoms): 20 s on 32 vCPUs (AMD EPYC)."]}